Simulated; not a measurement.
{"formula": "BaSr2AlO4F", "space_group": "I4/mcm", "property": "surface energy and band edges", "of": {"face": "(1 1 2)", "termination": "half a plane of Al2F2, with O at 0.26 Å beneath it as cut"}, "method": {"name": "r²SCAN on a slab, with HSE06 for the band edges that are marked so", "program": "dft", "known_error": "In our tests on ten faces, ionisation energies were on average 0.4 eV off in HSE06 and 0.8 in r²SCAN, and up to 1.1 and 1.7 too low (MgO), and seven faces' affinities 0.3 and 0.4 eV off on average, and up to 0.9 and 1.2; the surface energy is untested."}, "notes": ["The band edges are the crystal's own, and leave out the face's states in the gap.", "The cut leaves half of one plane on each side, and a face that ends in a whole plane can have very different values.", "The slab is bare and stoichiometric. A learned potential (PET-OMat) chose its cut and starting positions, from which r²SCAN relaxed it, with its middle held. A reconstruction may have been missed.", "The remaining notes are on the crystal's structure and ground state.", "The gap in r²SCAN is typically 20 to 30% too narrow, by our tests."], "caution": "Some of these results are doubtful; see the notes after them.", "values": {"surface_energy_J_per_m2": 1.09, "ionisation_energy_eV": 4.96, "electron_affinity_eV": -0.22, "ionisation_energy_hse06_eV": 5.66, "electron_affinity_hse06_eV": -0.46, "gap_at_face_eV": 3.65, "filled_surface_states_above_valence_top_eV": 0.12, "empty_surface_states_below_conduction_bottom_eV": 1.41, "tensile_surface_stress_averaged_over_directions_N_per_m": 1.0, "outer_atoms_move_out_from_slab_middle_A": {"F": -0.12, "Al": -0.41}}, "structure": {"cell": {"a": 6.901, "c": 11.206}, "sites": [["Ba", "4a", 0, 0, 0.25], ["Sr", "8h", 0.1688, 0.6688, 0], ["Al", "4b", 0, 0.5, 0.25], ["O", "16l", 0.1385, 0.6385, 0.3535], ["F", "4c", 0, 0, 0]], "relaxed_in": "r²SCAN", "starting_structure": "a calculated one from the Materials Cloud three-dimensional crystals database, as copied in the data set Massive Atomic Diversity", "slab": {"atoms": 90, "thickness_A": 18.4, "surface_cell": {"a": 7.43, "b": 9.76, "gamma": 90.0}}}, "ground_state": {"method": "r²SCAN", "program": "dft", "energy_above_hull_meV_per_atom": 0, "magnetic_order": "none"}, "notes_on_the_results": {"notes": ["The lowest of the face's empty states lies only 1.19 eV under the vacuum level, and so may reach well outside the face.", "The cut breaks 8.3 Sr–O (2.50 to 2.69 Å), 5.5 Ba–O (2.91 Å), 5.5 Sr–F (2.57 Å), 2.8 Al–O (1.78 Å) and 2.8 Ba–F (2.80 Å) bonds per nm², for the two new faces together.", "Another cut of this face gives 1.04 J/m²."]}, "run_times": {"this_property": ["The learned potential PET-OMat, first guess at the structure, which DFT may not use (18 atoms): 13 s on 4 vCPUs (Intel Xeon).", "The learned potential PET-OMat, screening and relaxations of candidate slabs, 3 runs (at most 128 atoms): from 1.7 min (1 face) to 6.0 min (13 faces) on 16 vCPUs, summing to 10 min.", "r²SCAN relaxation in a fixed cell (54 atoms, 6 k-points, cell with vacuum, 5 steps): 38 s on 4 vCPUs (Intel Xeon 6975P-C).", "r²SCAN relaxation in a fixed cell, 7 runs (6 k-points, cell with vacuum): from 32 s (54 atoms, 5 steps) to 95 s (90 atoms, 6 steps) on 16 vCPUs (Intel Xeon), summing to 7.2 min.", "r²SCAN single point, 5 runs: from 15 s (36 atoms, 30 k-points) to 72 s (54 atoms, 4 k-points, cell with vacuum) on 4 vCPUs, summing to 3.3 min.", "r²SCAN single point, 9 runs (cell with vacuum): from 13 s (54 atoms, 4 k-points) to 79 s (108 atoms, 6 k-points) on 16 vCPUs, summing to 6.5 min.", "r²SCAN single point (72 atoms, 6 k-points, cell with vacuum): 4 s on one H100 GPU.", "r²SCAN single point with band energies, 4 runs (cell with vacuum): from 77 s (90 atoms, 6 k-points, bands at 14 k-points) to 3.9 min (108 atoms, 6 k-points, bands at 17 k-points) on 16 vCPUs (Intel Xeon), summing to 9.8 min.", "r²SCAN single point with band energies (18 atoms, 3×3×3 k-mesh, bands at 1 k-point): 9 s on 4 vCPUs (Intel Xeon).", "HSE06 single point with band energies (18 atoms, 3×3×3 k-mesh, bands at 2 k-points): 22 s on 16 vCPUs (Intel Xeon).", "HSE06 single point, 4 runs (cell with vacuum): from 97 s to 2.8 min (both of those: 54 atoms, 4 k-points) on 16 vCPUs (Intel Xeon), summing to 8.7 min.", "Together these used 12 vCPU-hours and 4 s of an H100.", "These runs were for 4 cuts of its faces together."]}}